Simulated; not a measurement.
{"material": "amorphous Y₀.₇B₀.₃O₁.₅ on GaN", "family": "amorphous insulators on GaN and silicon carbide", "design": {"channel": "GaN", "host": "Y", "guest": "B", "share": 0.3, "nitrogen": 0}, "what": "one cell of amorphous Y₀.₇B₀.₃O₁.₅", "formula": "Y28B12O60", "method": "Quenched from the melt with the learned potential PET-MAD, which also gave the vibrations, and relaxed with its cell in r²SCAN (our DFT code). The gap with vibrations is from one snapshot, so its difference from the gap at rest is noisy. A gap is at Γ. It passes over one filled level for every 20 anions, and up to as many empty ones that are spread over fewer than ten atoms. The optical permittivity is from r²SCAN in VASP.", "check_against_measurements": {"summary": "Barriers for holes were compared with 18 photoemission values from three groups, mostly of simple oxides on GaN. A change of insulator within one group's values was 0.63 eV off, against 1.03 eV for predicting no change, but among the metal oxides alone it was hardly better than predicting no change. Barriers for electrons failed the same check (1.6 eV off, no better than no change), and oxynitrides, the interface's own dipole and the other properties are unchecked.", "properties": {"barrier for holes": {"bar": "missed, with an error in a change of 0.63 eV, where 0.5 was allowed and predicting no change gives 1.03", "least_change_taken_as_resolved": "0.65 eV"}}, "failed": {"barrier for electrons": "an error in a change of 1.63 eV, against a bar of 0.50 and 1.60 for predicting no change"}}, "known_limit": "Against 12 measured cases on GaN and SiC, ten of this method's conduction edges were within about 0.8 eV, as often high as low. MgO's was about 3 eV too low, and that of an oxide of Al and Ti 1.5 eV too high. So a change in the barrier for electrons between insulators was no better than predicting none.", "caveats": ["By our own rule, a cell is partly crystallised if its cations' strongest Bragg peak is over half a perfect crystal's. Glassy ones have 0.15 to 0.4 of it, and some lie between.", "The hybrid's gaps of these glasses can miss those of real films by about 2 eV either way. Silica's is 9.9 eV against a measured 8.9 (Afanas'ev and Stesmans, 2000), and MgO's barriers on GaN are 2.3 eV for holes and 0.1 for electrons, against a measured 1.2 and 2.8 (Supardan and colleagues, 2019)."], "quench_ps": 13.8, "partly_crystallised": false, "density_g_cm3": 4.405, "optical_permittivity_zz": 3.332, "gap_ev": {"r2scan": 4.312, "hse06": 5.353, "dielectric_dependent_pbe0": 6.547, "dielectric_dependent_pbe0_with_vibrations": 6.006}, "cations": {"B": {"anions_around": 3.083, "median_bond_angstrom": 1.38}, "Y": {"anions_around": 6.714, "median_bond_angstrom": 2.321}}, "largest_force_left_ev_angstrom": 0.06, "structure_from_learned_potential": {"lattice_angstrom": [[11.176, 0.0, 0.0], [0.0, 11.176, 0.0], [0.0, 0.0, 11.176]], "sites_fractional": [["B", 0.8788, 0.0455, 0.1336], ["O", 0.3853, 0.517, 0.7594], ["O", 0.0563, 0.6289, 0.2131], ["Y", 0.7083, 0.3633, 0.7427], ["B", 0.4776, 0.9815, 0.2058], ["Y", 0.6389, 0.5962, 0.5037], ["Y", 0.9002, 0.1584, 0.6944], ["Y", 0.8772, 0.8695, 0.5524], ["O", 0.4175, 0.8332, 0.8416], ["O", 0.0474, 0.5235, 0.4618], ["O", 0.3813, 0.2936, 0.4638], ["Y", 0.0917, 0.3129, 0.889], ["O", 0.5444, 0.4493, 0.6372], ["Y", 0.3311, 0.7777, 0.6578], ["O", 0.7742, 0.2675, 0.5863], ["Y", 0.9104, 0.639, 0.3486], ["Y", 0.1653, 0.4864, 0.1451], ["O", 0.2322, 0.5031, 0.3626], ["B", 0.7805, 0.4284, 0.2914], ["Y", 0.0665, 0.7428, 0.8459], ["O", 0.5107, 0.9512, 0.0913], ["O", 0.1242, 0.8339, 0.0174], ["Y", 0.3295, 0.1839, 0.086], ["O", 0.5041, 0.5763, 0.3694], ["Y", 0.6037, 0.7794, 0.8267], ["B", 0.2062, 0.5418, 0.8856], ["O", 0.2604, 0.3192, 0.2274], ["O", 0.3034, 0.1914, 0.7617], ["Y", 0.345, 0.6875, 0.3447], ["B", 0.7033, 0.0467, 0.7587], ["B", 0.4835, 0.5431, 0.6921], ["O", 0.007, 0.4084, 0.0418], ["Y", 0.669, 0.0653, 0.0034], ["O", 0.7277, 0.1577, 0.8099], ["B", 0.0646, 0.1029, 0.4716], ["B", 0.8534, 0.8274, 0.9197], ["O", 0.2854, 0.0132, 0.9711], ["Y", 0.3462, 0.3426, 0.6622], ["O", 0.5691, 0.298, 0.3604], ["O", 0.7911, 0.5382, 0.6682], ["Y", 0.0761, 0.8231, 0.2178], ["O", 0.1617, 0.3545, 0.6051], ["O", 0.1619, 0.8573, 0.7237], ["O", 0.9814, 0.9904, 0.1647], ["O", 0.9356, 0.9029, 0.8732], ["Y", 0.4404, 0.5121, 0.9698], ["Y", 0.3203, 0.8278, 0.0264], ["O", 0.1915, 0.0934, 0.4677], ["O", 0.7703, 0.4915, 0.3945], ["O", 0.6098, 0.9848, 0.8097], ["O", 0.5645, 0.3719, 0.8862], ["O", 0.3564, 0.5644, 0.1497], ["Y", 0.3925, 0.9992, 0.4417], ["O", 0.4984, 0.1726, 0.9603], ["O", 0.5315, 0.139, 0.4908], ["Y", 0.4179, 0.0407, 0.8273], ["B", 0.8292, 0.6557, 0.6858], ["O", 0.7855, 0.9975, 0.4349], ["O", 0.2247, 0.6419, 0.5207], ["O", 0.8831, 0.7042, 0.9243], ["O", 0.587, 0.6427, 0.9674], ["O", 0.1455, 0.1998, 0.0319], ["O", 0.8212, 0.7487, 0.2036], ["O", 0.5283, 0.9247, 0.3033], ["O", 0.7784, 0.002, 0.6772], ["O", 0.918, 0.3438, 0.7768], ["Y", 0.7594, 0.6465, 0.0623], ["O", 0.9917, 0.8068, 0.3993], ["B", 0.1664, 0.5595, 0.4539], ["B", 0.4944, 0.2432, 0.4396], ["O", 0.7425, 0.8568, 0.9645], ["Y", 0.736, 0.1828, 0.4213], ["O", 0.3945, 0.0692, 0.2356], ["Y", 0.179, 0.302, 0.4091], ["O", 0.3963, 0.813, 0.4789], ["O", 0.2482, 0.6511, 0.9183], ["O", 0.0108, 0.1926, 0.413], ["Y", 0.0011, 0.4781, 0.6512], ["O", 0.474, 0.3472, 0.082], ["O", 0.3619, 0.9797, 0.6417], ["Y", 0.181, 0.0461, 0.6754], ["O", 0.817, 0.3108, 0.2887], ["O", 0.6749, 0.2642, 0.0378], ["O", 0.7525, 0.7483, 0.6963], ["O", 0.767, 0.0358, 0.1841], ["Y", 0.719, 0.879, 0.3045], ["O", 0.0094, 0.0389, 0.5636], ["O", 0.0575, 0.129, 0.8063], ["B", 0.5573, 0.2905, 0.9896], ["O", 0.1124, 0.532, 0.8068], ["O", 0.8824, 0.1193, 0.0321], ["Y", 0.853, 0.3091, 0.0961], ["O", 0.7552, 0.7411, 0.4479], ["O", 0.245, 0.4396, 0.945], ["O", 0.272, 0.8225, 0.2235], ["Y", 0.4344, 0.419, 0.2696], ["O", 0.5169, 0.6591, 0.6696], ["O", 0.7748, 0.4856, 0.1805], ["Y", 0.0739, 0.0252, 0.9778], ["O", 0.9503, 0.6783, 0.6724]]}, "structure_after_r2scan": {"lattice_angstrom": [[10.899, 0.052, -0.04], [0.052, 11.436, -0.329], [-0.04, -0.329, 10.834]], "sites_fractional": [["B", 0.8698, 0.0614, 0.151], ["O", 0.385, 0.5264, 0.761], ["O", 0.1079, 0.625, 0.2411], ["Y", 0.7056, 0.3636, 0.7405], ["B", 0.4831, 0.9838, 0.1824], ["Y", 0.6362, 0.6166, 0.4987], ["Y", 0.8961, 0.1597, 0.659], ["Y", 0.8685, 0.8635, 0.5421], ["O", 0.4232, 0.8302, 0.8458], ["O", 0.068, 0.4973, 0.46], ["O", 0.3793, 0.2784, 0.4896], ["Y", 0.1043, 0.3032, 0.847], ["O", 0.5488, 0.4563, 0.6326], ["Y", 0.3384, 0.7763, 0.6511], ["O", 0.7422, 0.255, 0.58], ["Y", 0.9296, 0.6305, 0.353], ["Y", 0.1601, 0.468, 0.1345], ["O", 0.2756, 0.4874, 0.4072], ["B", 0.7958, 0.4277, 0.3298], ["Y", 0.0584, 0.7539, 0.8381], ["O", 0.5049, 0.9567, 0.059], ["O", 0.1128, 0.8482, 0.0169], ["Y", 0.3213, 0.1905, 0.085], ["O", 0.5107, 0.5769, 0.356], ["Y", 0.6141, 0.7735, 0.8472], ["B", 0.1955, 0.5547, 0.8843], ["O", 0.2501, 0.3187, 0.2374], ["O", 0.2972, 0.1863, 0.7789], ["Y", 0.3285, 0.6766, 0.3297], ["B", 0.7093, 0.0435, 0.7546], ["B", 0.484, 0.5479, 0.69], ["O", 0.9632, 0.4572, 0.0396], ["Y", 0.6748, 0.0797, 0.998], ["O", 0.7324, 0.1538, 0.8085], ["B", 0.0659, 0.0979, 0.4744], ["B", 0.8455, 0.8451, 0.9359], ["O", 0.2703, 0.0238, 0.97], ["Y", 0.3696, 0.3361, 0.6927], ["O", 0.5507, 0.2759, 0.3521], ["O", 0.7916, 0.5462, 0.7121], ["Y", 0.0696, 0.8205, 0.2164], ["O", 0.1687, 0.3548, 0.6439], ["O", 0.167, 0.8616, 0.7316], ["O", 0.9627, 0.9912, 0.1824], ["O", 0.9239, 0.9153, 0.8789], ["Y", 0.4399, 0.5191, 0.973], ["Y", 0.3118, 0.8421, 0.0237], ["O", 0.1918, 0.09, 0.4542], ["O", 0.7986, 0.4887, 0.4424], ["O", 0.6216, 0.9781, 0.8111], ["O", 0.5288, 0.3552, 0.8614], ["O", 0.3465, 0.5519, 0.1539], ["Y", 0.391, 0.9747, 0.4176], ["O", 0.5002, 0.1727, 0.9642], ["O", 0.5229, 0.1175, 0.4754], ["Y", 0.422, 0.0306, 0.8312], ["B", 0.8226, 0.6601, 0.6906], ["O", 0.7862, 0.9833, 0.4158], ["O", 0.2123, 0.6533, 0.5281], ["O", 0.8619, 0.724, 0.9113], ["O", 0.6125, 0.6233, 0.9706], ["O", 0.1277, 0.2315, 0.0279], ["O", 0.8739, 0.7292, 0.181], ["O", 0.542, 0.9232, 0.2722], ["O", 0.7795, 0.0019, 0.6621], ["O", 0.9192, 0.3386, 0.7572], ["Y", 0.8088, 0.6003, 0.0499], ["O", 0.9994, 0.8016, 0.4007], ["B", 0.185, 0.5498, 0.4699], ["B", 0.4827, 0.2233, 0.4392], ["O", 0.7446, 0.8816, 0.0024], ["Y", 0.7173, 0.1608, 0.401], ["O", 0.3969, 0.0676, 0.2222], ["Y", 0.1822, 0.3044, 0.4336], ["O", 0.4105, 0.7974, 0.4664], ["O", 0.2455, 0.658, 0.9275], ["O", 0.0036, 0.2002, 0.4589], ["Y", 0.9894, 0.4818, 0.6477], ["O", 0.4655, 0.353, 0.0749], ["O", 0.3672, 0.9715, 0.636], ["Y", 0.1835, 0.0374, 0.6723], ["O", 0.8131, 0.3096, 0.3054], ["O", 0.6766, 0.2946, 0.0161], ["O", 0.7388, 0.7482, 0.6796], ["O", 0.7517, 0.0661, 0.1968], ["Y", 0.7406, 0.8693, 0.2637], ["O", 0.015, 0.0189, 0.551], ["O", 0.0456, 0.1235, 0.7964], ["B", 0.5455, 0.2945, 0.9778], ["O", 0.0949, 0.5534, 0.8081], ["O", 0.883, 0.1303, 0.0497], ["Y", 0.8511, 0.3192, 0.1041], ["O", 0.7565, 0.7382, 0.4142], ["O", 0.2346, 0.4494, 0.9321], ["O", 0.2761, 0.8337, 0.2292], ["Y", 0.4347, 0.4165, 0.2799], ["O", 0.5154, 0.6613, 0.6709], ["O", 0.7939, 0.4931, 0.2242], ["Y", 0.0613, 0.0387, 0.9777], ["O", 0.9421, 0.6813, 0.6538]]}, "run_times": ["r²SCAN and HSE06 on the channel's crystal in our DFT code (4 atoms): 11 s on 16 vCPUs (Intel Xeon).", "melt, quench and vibrations of the glass with PET-MAD, 6 runs (100 atoms): 1,463 to 1,581 s each on 4 vCPUs (AMD EPYC).", "r²SCAN relaxation of the glass in our DFT code, 6 runs (100 atoms): 143 to 268 s each on 16 vCPUs (AMD EPYC).", "levels of the glass in our DFT code, once with HSE06 and twice with dielectric-dependent PBE0, 6 runs (100 atoms): 179 to 656 s each on 16 vCPUs (AMD EPYC, Intel Xeon).", "melt and quench of the insulator on the channel with PET-MAD, 10 runs (287 atoms): 721 to 3,861 s each on 16 vCPUs (AMD EPYC, Intel Xeon).", "r²SCAN relaxation of the stack in our DFT code, 10 runs (377 atoms): 347 to 742 s each on 16 vCPUs (AMD EPYC, Intel Xeon)."]}